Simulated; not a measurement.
{"formula": "VAl3", "space_group": "I4/mmm", "property": "shifts of the vibrations at Γ with pressure", "method": {"name": "harmonic modes at Γ, from force constants by perturbation theory in r²SCAN, in cells with 2% less and more volume, with the shape and atoms relaxed", "program": "The DFT code, with our own scripts for the modes and their slopes", "known_error": "In our only test on a metal, Sb, the slope was nearly twice the measured one, while in 14 insulators without moments, half of 62 measured slopes, all under 10 cm⁻¹ per GPa, were met within 0.4."}, "notes": ["A Grüneisen parameter is −d ln ν/d ln V, and a slope is that times the frequency over the bulk modulus, both at zero pressure and 0 K.", "In our tests, two codes' Grüneisen parameters differed by up to 0.15 for lines above 170 cm⁻¹, and mostly by up to 0.4 for those from 90 to 150, and none under 90 was compared.", "The k-points can move a metal's low modes far: in our tests a denser mesh raised one by half in one metal, and made a large imaginary one real in another."], "caution": "Some of these results are doubtful; see the notes after them.", "values": {"highest_mode_slope_cm-1_per_GPa": 4.5, "highest_mode_gruneisen_parameter": 1.48, "least_gruneisen_parameter_of_modes_from_50_cm-1": 1.45, "modes": [{"frequency_cm-1": 229, "symmetry": "A2u", "allowed_in": "infrared", "gruneisen_parameter": 1.49, "slope_cm-1_per_GPa": 2.6, "kinetic_energy_and_motion": "Al 53%, V 47%"}, {"frequency_cm-1": 257, "symmetry": "Eu", "allowed_in": "infrared", "gruneisen_parameter": 1.59, "slope_cm-1_per_GPa": 3.1, "kinetic_energy_and_motion": "Al 66%, V 34%"}, {"frequency_cm-1": 287, "symmetry": "B1g", "allowed_in": "Raman", "gruneisen_parameter": 1.45, "slope_cm-1_per_GPa": 3.1, "kinetic_energy_and_motion": "Al 100%"}, {"frequency_cm-1": 343, "symmetry": "Eu", "allowed_in": "infrared", "gruneisen_parameter": 1.62, "slope_cm-1_per_GPa": 4.2, "kinetic_energy_and_motion": "Al 72%, V 28%"}, {"frequency_cm-1": 351, "symmetry": "A2u", "allowed_in": "infrared", "gruneisen_parameter": 1.87, "slope_cm-1_per_GPa": 5.0, "kinetic_energy_and_motion": "Al 86%"}, {"frequency_cm-1": 401, "symmetry": "Eg", "allowed_in": "Raman", "gruneisen_parameter": 1.48, "slope_cm-1_per_GPa": 4.5, "kinetic_energy_and_motion": "Al 100%"}], "bulk_modulus_GPa": 132, "percent_change_of_axes_for_1_percent_of_volume": {"a": 0.33, "c": 0.34}}, "structure": {"cell": {"a": 3.744, "c": 8.24}, "sites": [["V", "2a", 0, 0, 0], ["Al", "2b", 0, 0, 0.5], ["Al", "4d", 0, 0.5, 0.25]], "relaxed_in": "r²SCAN", "starting_structure": "a calculated one from the Materials Project"}, "ground_state": {"method": "r²SCAN", "program": "dft", "energy_above_hull_meV_per_atom": 0, "magnetic_order": "none"}, "notes_on_the_results": {"notes": ["If it's really a metal, free electrons largely hide the infrared lines.", "A separate calculation of its harmonic spectrum, by frozen waves, found no imaginary mode at its own wavevectors.", "The remaining notes are on the crystal's structure and ground state.", "The ground state's bands, in r²SCAN, touch or overlap only slightly, and that functional can close a real gap."]}, "run_times": {"this_property": ["r²SCAN relaxation in a fixed cell, 5 runs (4 atoms, 3,888 k-points, 1 step): 3 to 8 s each on 16 vCPUs, summing to 27 s.", "r²SCAN DFPT Γ-point phonons with their ground state, 3 runs (4 atoms, 3,888 k-points): 84 s to 1.9 min each on 16 vCPUs, summing to 5.0 min.", "Together these used 87 vCPU-minutes."]}}